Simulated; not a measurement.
{"formula": "Pd6CuAg2", "space_group": "Fmmm", "property": "Bader charges", "method": {"name": "r²SCAN, with Bader's analysis of the density", "program": "our DFT code", "known_error": "In our tests on over 100 crystals, our DFT code's and VASP's mean charges of an element differed by 0.01 e in the median, and by about 0.3 e at most, in perchlorates, where our DFT code's match a calculation with all the electrons."}, "notes": ["A Bader charge is not an oxidation state: in a salt it's usually smaller, and in an alloy it also counts how the atoms share the space.", "Our own script averages the atoms' charges, and gives any maximum of the density on a bond between two like atoms of a non-metal or metalloid to those atoms.", "Electrons between the atoms, as in an electride, count as an atom's unless the density has a maximum there."], "values": {"mean_charges_e": {"Pd": -0.08, "Cu": 0.28, "Ag": 0.1}, "mean_basin_volumes_Å3": {"Pd": 15.6, "Cu": 11.8, "Ag": 15.2}}, "structure": {"cell": {"a": 3.878, "b": 11.676, "c": 11.97}, "sites": [["Pd", "8i", 0, 0, 0.3345], ["Pd", "16m", 0, 0.1648, 0.1673], ["Cu", "4a", 0, 0, 0], ["Ag", "8h", 0, 0.3373, 0]], "relaxed_in": "r²SCAN", "starting_structure": "a calculated one from the Alexandria database"}, "ground_state": {"method": "r²SCAN", "program": "our DFT code", "energy_above_hull_meV_per_atom": 30, "magnetic_order": "none"}, "run_times": {"this_property": ["Our DFT code, r²SCAN single point with Bader charges (9 atoms, 648 k-points): 58 s on 4 vCPUs (Intel Xeon)."]}}